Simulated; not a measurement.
{"formula": "NiPdTeO6", "space_group": "P4_2nm", "property": "orbital make-up of the electronic states", "method": {"name": "r²SCAN+U (U = 2.4 eV on Ni), with Löwdin's projections of the states", "program": "our DFT code", "known_error": "In our tests on eleven compounds of Cr to Ni, VASP's U, which acts on other orbitals than our DFT code's, gave the d states 1 to 9 points more of the valence edge, in one made the lowest empty state another band's, and moved the d states' centre up by up to 0.4 eV and the anion's p down by up to 0.6 in the five where those were compared, while another choice of orbitals often changes a share by 10 to 60% of itself."}, "notes": ["Our DFT code projects the states on free atoms' orbitals, made orthogonal by Löwdin's method, and our own script averages over energy, so counts and shares are approximate.", "A shell's centre is the mean energy of the middle 80% of its filled states, over all its element's atoms, and its marks are the means around their 10% and 90% points. Its count includes its share of the bonds, so a formally empty shell has one too.", "What a shell has below the lowest energy that is counted, as in the 2s bands of N, O and F, is left out, so its count can be short.", "Energies are from the valence-band top, and states are counted down to −12 eV, or −17 for Te 5s. A shell may have gaps between its marks, so its centre is a mean and needn't be a level. Weight in a distant band can pull a mark far out, and the centre too.", "The U lowers the filled states of the shell that it acts on and raises the empty ones, so these figures depend on its size.", "The shares of the highest filled and the lowest empty state are means over any states that are degenerate with them. Those within 0.3 eV can differ, since a flatter band nearby can outweigh that state.", "The rest of the states lies in shells that aren't named, such as most elements' outer s, or in no orbital, as between the atoms. Most metals' empty p shells aren't projected on, so their neighbours' counts and shares take in part of that weight.", "These states are calculated without spin–orbit coupling, which would split Te 5p.", "The remaining notes are on the crystal's structure and ground state.", "In our tests on oxides of divalent Mn or Ni, the gap in r²SCAN with a U was mostly too narrow, by up to 1.8 eV.", "r²SCAN+U can choose the wrong magnetic order, or give one to a crystal that really has none."], "values": {"filled_shells": {"Ni 3d": {"electrons_per_atom": 8.1, "centre_eV": -2.48, "lower_mark_eV": -5.3, "upper_mark_eV": -0.6}, "Pd 4d": {"electrons_per_atom": 7.9, "centre_eV": -3.83, "lower_mark_eV": -6.7, "upper_mark_eV": -0.9}, "Te 5s": {"electrons_per_atom": 0.7, "centre_eV": -10.29, "lower_mark_eV": -10.7, "upper_mark_eV": -6.1}, "Te 5p": {"electrons_per_atom": 1.3, "centre_eV": -6.09, "lower_mark_eV": -7.5, "upper_mark_eV": -2.6}, "O 2p": {"electrons_per_atom": 5.0, "centre_eV": -3.34, "lower_mark_eV": -6.8, "upper_mark_eV": -0.7}}, "shares_within_0.3_eV_of_the_valence_band_top_percent": {"O 2p": 64, "Ni 3d": 17, "Pd 4d": 16, "the rest": 2}, "shares_within_0.3_eV_of_the_conduction_band_bottom_percent": {"Pd 4d": 39, "O 2p": 38, "Te 5s": 6, "Ni 3d": 4, "Te 5p": 1, "the rest": 12}, "shares_of_the_highest_filled_state_percent": {"O 2p": 71, "Pd 4d": 21, "Ni 3d": 8, "the rest": 1}, "shares_of_the_lowest_empty_state_percent": {"O 2p": 39, "Pd 4d": 37, "Te 5s": 8, "Ni 3d": 3, "Te 5p": 1, "the rest": 12}}, "structure": {"cell": {"a": 4.581, "c": 9.201}, "sites": [["Ni", "2a", 0, 0, 0], ["Pd", "2a", 0, 0, 0.3327], ["Te", "2a", 0, 0, 0.6679], ["O", "4c", 0.1903, 0.1903, 0.5042], ["O", "4c", 0.1926, 0.1926, 0.829], ["O", "4c", 0.1997, 0.1997, 0.1664]], "relaxed_in": "r²SCAN+U (U = 2.4 eV on Ni)", "starting_structure": "a calculated one from the Alexandria database"}, "ground_state": {"method": "r²SCAN+U", "program": "our DFT code", "energy_above_hull_meV_per_atom": 0, "magnetic_order": "antiferromagnetic"}, "run_times": {"this_property": ["Our DFT code, r²SCAN+U single point with density of states (36 atoms, 112 k-points, 432-point k-mesh for the density of states, spin-polarised): 14 min on 16 vCPUs (AMD EPYC)."]}}